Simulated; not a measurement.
{"formula": "SrCuZn", "space_group": "C2/m", "property": "relaxed structure and formation energy", "method": {"name": "r²SCAN", "program": "dft", "known_error": "On alloys and other crystals with few anions or none in our tests, it missed measured formation enthalpies by 0.05 eV per atom and volumes by 1.5% on average. Its competing phases and elements may have used any of our builds. Put on one zero, their energies agreed within 0.13 meV per atom in nine of ten, but about one magnetic run in fifty ended in another state."}, "notes": ["The hull is built from a list of measured and predicted phases of these elements, in the same method. Most of those were relaxed by a learned potential and then loosely by DFT, which in a few left the potential's cell as it was.", "In our tests the cohesive energies of 22 transition metals missed by 0.4 eV per atom on average, and a compound carries its elements' errors in proportion.", "The states at the Fermi level are averaged over about 0.1 eV.", "The formation energy is relative to fcc Sr (ferromagnetic in r²SCAN, unlike the real metal; the moments lower that metal by about 8 meV per Sr atom), fcc Cu and hcp Zn."], "caution": "Some of these results are doubtful; see the notes after them.", "values": {"formation_energy_eV_per_atom": -0.138, "energy_above_hull_meV_per_atom": 36, "cohesive_energy_eV_per_atom": 2.52, "band_gap_eV": 0.0, "states_at_fermi_level_per_eV_per_atom": 0.58, "unenhanced_sommerfeld_coefficient_mJ_per_K2_per_mol_of_atoms": 1.37, "density_g_per_cm3": 5.3, "volume_Å3_per_atom": 22.63, "magnetic_order": "none", "dimensions_of_bonding": 3, "is_polar": false, "nearest_neighbours_Å": {"Cu–Zn": 2.54, "Sr–Cu": 3.11}, "neighbours": {"Sr": "5 Cu (2 at 3.11, 2 at 3.21 and 1 at 3.25 Å), 6 Zn at 3.24 to 3.55 Å and 4 Sr (1 at 3.66, 2 at 3.91 and 1 at 3.99 Å)", "Cu": "3 Zn at 2.54 Å, 1 Cu at 2.58 Å and 5 Sr (2 at 3.11, 2 at 3.21 and 1 at 3.25 Å)", "Zn": "3 Cu at 2.54 Å, 2 Zn at 2.77 Å and 6 Sr at 3.24 to 3.55 Å"}, "lowest_mixture_of_other_formulas": [{"formula": "SrCu2Zn", "space_group": "R-3m", "share_of_atoms": 0.667, "formation_energy_eV_per_atom": -0.161, "structure_is_from": "OQMD"}, {"formula": "SrZn", "space_group": "Pnma", "share_of_atoms": 0.333, "formation_energy_eV_per_atom": -0.201, "structure_is_from": "the Materials Project"}], "energy_above_that_mixture_meV_per_atom": 36}, "structure": {"cell": {"a": 11.105, "b": 4.155, "c": 7.213, "beta": 125.3}, "sites": [["Sr", "4i", 0.0703, 0, 0.3005], ["Cu", "4i", 0.3681, 0, 0.3152], ["Zn", "4i", 0.2775, 0, 0.9021]], "relaxed_in": "r²SCAN", "before_relaxation": {"source": "a guess, made by putting other elements into a known structure and scaling its cell", "space_group": "C2/m", "cell": {"a": 10.78, "b": 4.673, "c": 7.428, "beta": 133.11}, "sites": [["Sr", "4i", 0.0502, 0, 0.3038], ["Cu", "4i", 0.3281, 0, 0.2639], ["Zn", "4i", 0.3417, 0, 0.897]]}}, "notes_on_the_results": {"notes": ["DFT reaches this structure both by itself and after a learned potential has taken the relaxation's first steps. No distortion of lower symmetry was looked for, except any that an order of spins or orbitals brings, so the crystal may be unstable against one.", "The crystal's relaxation moved far from the starting structure.", "Another structure of this formula, one from Alexandria in space group P-6m2, lies 6 meV per atom below the crystal. That structure has a formation energy of −0.143 eV per atom and 23.7 Å³ per atom, and is listed with 3 atoms in its primitive cell. On its own mesh of k-points, that structure's gap is zero in r²SCAN.", "No lower state came from starting with parallel spins."]}, "run_times": {"relaxation_and_ground_state": ["The learned potential PET-MAD, first guess at the structure, which DFT may not use (6 atoms): 10 s on 4 vCPUs (Intel Xeon).", "r²SCAN single point, 6 runs (6 atoms): from 13 s (240 k-points, light settings) to 29 s (240 k-points, spin-polarised, light settings) on 4 vCPUs (Intel Xeon), summing to 2.0 min.", "r²SCAN relaxation (6 atoms, 288 k-points, 7 steps): 6 s on 16 vCPUs (AMD EPYC).", "r²SCAN relaxation, 2 runs (6 atoms, 108 k-points): 25 s (5 steps) and 28 s (11 steps) on 4 vCPUs (Intel Xeon).", "r²SCAN single point with band energies (6 atoms, 360 k-points, bands at 477 k-points): 17 s on 16 vCPUs (Intel Xeon).", "Together these used 18 vCPU-minutes."]}}